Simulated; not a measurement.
{"material": "amorphous SiO₂/largely crystalline HfO₂ with an oxide layer of 50% Al and 50% Ti, at 3.6×10¹⁴ cations/cm²", "family": "thinner and thicker dipole layers between amorphous silica and largely crystalline hafnia", "design": {"dopant": "Al", "codopant": "Ti", "share": 50, "cations": 4}, "added_cations_1e14_per_cm2": {"Al": 1.81, "Ti": 1.81}, "method": "Learned potentials made this structure. NEP89 quenched the two films, and PET-MAD relaxed them, and then, with every mass set to 25 u, melted the middle of the stack at 5000 K, held it at 3200 K for 4.5 ps, cooled it to 1400 K in 9 ps and then to 100 K, and relaxed it. r²SCAN at 500 eV (PAW, Γ point, dipole correction) then relaxed it for up to 12 steps, towards 0.12 eV/Å. Atoms tagged 0 stayed where the potentials put them, and those tagged 2 moved as one body. The undoped stacks' and crystalline oxides' values were calculated beforehand in the DFT code, with the same PAW files. A threshold shift is the vacuum step of a blank, which is the same stack with a layer of HfO₂, less this stack's. The blank's layer has as many cations as this one. What HSE06 adds to the blank is taken from a blank with eight. No cell was tested for whether bonds still join the silica to the hafnia.", "check_against_measurements": "At this dose the method failed its check. With La, Al and Y, mean shifts from the blank were 0.165 V off, where predicting no shift gives 0.166, though the three came out in the measured order. From the stack with no layer, which wasn't the check's zero, they were 0.05 V off. The measured values were interpolated or scaled from other doses, and the other elements and quantities are unchecked at this one. Measured with Al alone, in other stacks: +40 mV for each 10¹⁴/cm² (Suarez-Segovia et al., IEEE Electron Device Letters), and +0.12 V for 0.56 nm of its oxide (Zheng et al., IEEE Transactions on Electron Devices, 2022). Measured with Ti alone, in other stacks: about +0.25 V for 1 nm of its oxide (Maeng et al., Applied Physics Letters 96, 082905, 2010).", "limits": "There is no silicon channel, gate metal or fixed charge, and the layer was put at the interface by hand. The potentials have no explicit long-range electrostatics. PET-MAD's energies favour large dipoles more than r²SCAN's do, so it probably exaggerates differences between layers. The slab's free faces can set its gap. The melt's height is fixed by an assumed volume for each oxide, which the added thickness mostly repeats.", "note": "This is one small glass. Its step scatters from glass to glass by 0.6 to 1.2 V, depending on the layer, so only the mean of many is a prediction. A state's shares are as the DFT code divides it among the atoms, and another division would give other shares.", "zero_of_the_shifts": "The blank only adds HfO₂ to HfO₂, which should shift nothing, yet its vacuum step lies 0.21 ± 0.05 V from that of the stack with no layer, for an unknown cause. So the zero of these shifts is unsure by about that much, and those from the blank were mostly more negative than the measured ones.", "threshold_shift_of_all_cells_V": {"mean": 0.027, "standard_error": 0.071, "cells": 127, "mean_from_the_stack_with_no_layer": 0.244}, "r2SCAN": {"vacuum_step_hafnia_less_silica_eV": -1.568, "slab_gap_eV": 3.523, "highest_filled_state_shares": {"Si": 0.01, "O": 0.94, "Hf": 0.03, "Ti": 0.0, "Al": 0.01}, "lowest_empty_state_shares": {"Si": 0.01, "O": 0.2, "Hf": 0.04, "Ti": 0.75, "Al": 0.0}, "threshold_shift_V": 0.234, "largest_force_left_eV_per_angstrom": 0.096, "dopants": {"Al": {"effective_coordination_number": 4.14, "oxygen_bond_angstrom": 1.831, "share_of_its_oxygens_on_Si": 0.33, "share_of_its_oxygens_on_Hf": 1.0}, "Ti": {"effective_coordination_number": 4.55, "oxygen_bond_angstrom": 1.882, "share_of_its_oxygens_on_Si": 0.33, "share_of_its_oxygens_on_Hf": 0.67}}, "Si_O_Si_bridges": 42, "oxygens_on_one_Si": 12, "O_O_bonds": 0}, "structure_from_the_learned_potentials": {"cell_angstrom": [10.5, 10.5, 28.0], "elements": "Si O O Si Si O O O O Si O O O Si O Si O Si O O O O Si O Si Si Si Si O O Si O O O Si Si Si Si O O O O Si O O O Si O O O O O O O O Si O O O O O O O O O Si O Si O Si O Si O O O Hf O O Hf O Hf Hf Hf O O Hf Hf O Hf O O O Hf O Hf O O O O O Hf Hf O O Hf O Hf O O O O O O Hf Hf O O Hf O O O O O Hf O Hf O O O Hf O Hf O O O Hf Hf O O Hf O O O O O O Ti O O Al O O Al Ti O", "tags": "01111010111010101101110001110011001101001000010100111111110111100010000121221121212121122221121111212221221111211112212212112222221221121211212111111111111", "positions_angstrom": [[6.169, 8.598, 8.568], [3.3, 0.784, 12.288], [9.818, 3.175, 9.79], [10.094, 10.022, 10.865], [8.54, 2.581, 13.707], [3.147, 6.063, 6.809], [2.032, 4.795, 10.833], [7.966, 6.501, 6.065], [5.506, 7.947, 9.839], [9.992, 6.438, 11.87], [1.279, 4.681, 15.095], [3.481, 0.656, 8.228], [3.943, 3.084, 11.754], [1.668, 5.991, 7.499], [7.92, 1.244, 14.316], [1.436, 3.488, 6.2], [6.8, 9.089, 14.11], [4.603, 1.569, 11.721], [7.749, 8.847, 8.759], [0.411, 3.22, 16.906], [5.101, 1.156, 10.242], [0.917, 7.019, 11.377], [9.06, 3.06, 6.545], [9.16, 4.525, 7.19], [2.323, 1.757, 8.416], [10.143, 3.299, 11.375], [7.426, 5.189, 14.767], [2.118, 6.339, 10.538], [2.502, 4.258, 5.187], [5.231, 5.897, 5.409], [8.91, 7.895, 9.464], [8.913, 5.407, 15.523], [0.892, 1.212, 8.938], [1.892, 6.64, 8.979], [4.488, 7.988, 11.054], [0.772, 3.137, 15.228], [6.396, 6.218, 6.553], [2.509, 9.924, 11.952], [6.425, 4.864, 7.49], [9.197, 1.808, 7.579], [7.315, 5.147, 17.896], [5.918, 7.503, 7.408], [6.14, 3.351, 6.913], [2.119, 2.193, 6.864], [5.834, 2.175, 7.982], [2.836, 2.824, 9.484], [3.899, 4.96, 5.836], [3.582, 6.675, 11.073], [10.445, 3.09, 5.605], [4.702, 3.563, 6.164], [2.398, 8.974, 13.218], [1.91, 2.147, 14.774], [9.939, 4.839, 11.83], [9.07, 2.42, 12.192], [5.464, 7.963, 12.312], [2.519, 3.3, 10.999], [1.145, 2.701, 11.662], [9.23, 0.679, 10.111], [7.493, 2.953, 6.03], [5.335, 2.08, 15.142], [8.783, 7.102, 10.956], [10.163, 8.86, 9.73], [9.856, 2.898, 14.588], [9.209, 6.753, 8.397], [0.376, 6.528, 6.578], [5.028, 0.92, 8.647], [1.096, 10.339, 11.315], [9.854, 1.72, 9.061], [5.696, 10.062, 8.147], [9.309, 6.097, 6.948], [1.32, 4.409, 7.559], [5.905, 7.732, 13.834], [7.302, 10.127, 20.996], [8.907, 8.725, 19.156], [2.048, 2.391, 22.761], [5.552, 3.763, 21.286], [5.493, 6.258, 18.87], [9.4, 9.428, 15.289], [3.804, 6.346, 22.389], [7.707, 7.777, 17.009], [2.052, 3.761, 21.288], [3.549, 1.363, 15.608], [9.051, 9.013, 21.289], [5.562, 8.829, 19.076], [5.554, 5.201, 22.812], [8.649, 9.533, 17.148], [0.348, 7.266, 18.766], [7.3, 7.601, 20.804], [0.304, 6.348, 22.389], [0.299, 7.6, 20.804], [9.052, 7.642, 22.762], [2.058, 8.713, 19.156], [3.055, 8.52, 15.03], [5.553, 10.451, 22.811], [2.134, 4.808, 17.292], [3.944, 8.612, 17.088], [1.994, 3.582, 19.061], [9.215, 6.106, 19.052], [2.049, 7.641, 22.764], [3.469, 9.213, 10.836], [2.051, 9.012, 21.29], [7.303, 6.348, 22.388], [3.796, 7.6, 20.805], [9.27, 9.599, 12.187], [0.302, 1.098, 22.386], [0.302, 10.126, 20.998], [0.316, 2.177, 18.732], [5.267, 3.541, 18.857], [10.153, 0.547, 17.799], [1.59, 7.272, 15.306], [0.298, 2.349, 20.802], [3.307, 3.107, 16.9], [9.246, 3.389, 19.049], [9.178, 4.73, 17.568], [7.386, 7.101, 18.794], [9.052, 10.451, 22.812], [3.795, 2.349, 20.803], [3.704, 2.248, 18.698], [0.303, 4.877, 20.999], [2.052, 10.45, 22.812], [2.006, 1.025, 18.87], [5.549, 2.393, 22.757], [2.102, 6.205, 18.823], [3.825, 7.358, 18.649], [2.054, 5.2, 22.813], [3.802, 1.099, 22.387], [9.049, 2.393, 22.758], [3.802, 4.876, 20.998], [5.549, 7.642, 22.76], [9.052, 3.763, 21.286], [0.312, 5.873, 17.101], [7.302, 1.099, 22.385], [3.801, 10.125, 20.998], [6.192, 4.853, 15.748], [6.831, 10.315, 16.86], [5.551, 9.013, 21.288], [1.458, 9.977, 17.67], [7.297, 2.352, 20.801], [4.314, 0.741, 17.555], [8.729, 8.618, 13.75], [9.053, 5.201, 22.812], [0.161, 8.532, 17.301], [7.303, 4.878, 20.996], [3.878, 5.754, 17.122], [4.666, 7.359, 14.721], [4.504, 10.224, 14.815], [5.516, 4.839, 17.515], [9.901, 6.871, 13.486], [5.838, 1.226, 12.667], [5.314, 9.757, 17.541], [7.154, 6.622, 13.939], [7.622, 3.932, 13.766], [0.24, 6.17, 15.149], [6.134, 0.684, 14.39], [2.183, 10.257, 15.909]]}, "structure_after_r2SCAN": {"cell_angstrom": [10.5, 10.5, 28.0], "elements": "Si O O Si Si O O O O Si O O O Si O Si O Si O O O O Si O Si Si Si Si O O Si O O O Si Si Si Si O O O O Si O O O Si O O O O O O O O Si O O O O O O O O O Si O Si O Si O Si O O O Hf O O Hf O Hf Hf Hf O O Hf Hf O Hf O O O Hf O Hf O O O O O Hf Hf O O Hf O Hf O O O O O O Hf Hf O O Hf O O O O O Hf O Hf O O O Hf O Hf O O O Hf Hf O O Hf O O O O O O Ti O O Al O O Al Ti O", "tags": "01111010111010101101110001110011001101001000010100111111110111100010000121221121212121122221121111212221221111211112212212112222221221121211212111111111111", "positions_angstrom": [[6.169, 8.598, 8.568], [3.24, 0.897, 12.177], [9.776, 3.169, 9.829], [10.022, 10.045, 10.883], [8.426, 2.904, 13.815], [3.147, 6.063, 6.809], [1.942, 4.834, 10.815], [7.966, 6.501, 6.065], [5.48, 8.026, 9.875], [9.946, 6.53, 11.93], [1.125, 5.068, 15.266], [3.481, 0.656, 8.228], [3.893, 3.2, 11.725], [1.668, 5.991, 7.499], [7.762, 1.621, 14.503], [1.436, 3.488, 6.2], [6.628, 9.403, 14.088], [4.558, 1.694, 11.684], [7.749, 8.847, 8.759], [0.256, 3.598, 17.047], [5.1, 1.2, 10.243], [0.889, 7.078, 11.426], [9.06, 3.06, 6.545], [9.16, 4.525, 7.19], [2.323, 1.757, 8.416], [10.074, 3.374, 11.419], [7.274, 5.498, 14.901], [2.067, 6.379, 10.553], [2.502, 4.258, 5.187], [5.231, 5.897, 5.409], [8.901, 7.896, 9.466], [8.735, 5.758, 15.674], [0.892, 1.212, 8.938], [1.892, 6.64, 8.979], [4.418, 8.039, 11.06], [0.628, 3.518, 15.376], [6.396, 6.218, 6.553], [2.449, 10.021, 11.945], [6.425, 4.864, 7.49], [9.197, 1.808, 7.579], [7.11, 5.559, 18.084], [5.918, 7.503, 7.408], [6.14, 3.351, 6.913], [2.119, 2.193, 6.864], [5.834, 2.175, 7.982], [2.786, 2.834, 9.498], [3.899, 4.96, 5.836], [3.544, 6.702, 11.069], [10.445, 3.09, 5.605], [4.702, 3.563, 6.164], [2.38, 9.2, 13.301], [1.797, 2.563, 14.921], [9.919, 4.929, 11.875], [8.957, 2.609, 12.312], [5.305, 8.069, 12.383], [2.441, 3.346, 11.0], [1.074, 2.757, 11.7], [9.188, 0.701, 10.108], [7.493, 2.953, 6.03], [5.159, 2.471, 15.125], [8.747, 7.131, 10.961], [10.138, 8.877, 9.757], [9.738, 3.25, 14.693], [9.209, 6.753, 8.397], [0.376, 6.528, 6.578], [5.028, 0.92, 8.647], [1.007, 10.387, 11.358], [9.854, 1.72, 9.061], [5.696, 10.062, 8.147], [9.309, 6.097, 6.948], [1.32, 4.409, 7.559], [5.728, 8.038, 13.922], [7.087, 10.566, 21.145], [8.712, 9.147, 19.282], [1.834, 2.83, 22.911], [5.338, 4.201, 21.435], [5.288, 6.679, 19.037], [9.17, 9.605, 15.335], [3.589, 6.785, 22.538], [7.522, 8.149, 17.164], [1.837, 4.2, 21.438], [3.431, 1.774, 15.753], [8.837, 9.452, 21.438], [5.352, 9.266, 19.226], [5.34, 5.64, 22.962], [8.477, 9.897, 17.216], [0.138, 7.697, 18.909], [7.086, 8.04, 20.954], [0.089, 6.787, 22.538], [0.084, 8.039, 20.954], [8.837, 8.081, 22.911], [1.842, 9.148, 19.303], [2.895, 8.898, 15.17], [5.339, 10.89, 22.961], [1.948, 5.232, 17.442], [3.747, 9.04, 17.25], [1.79, 4.003, 19.208], [9.017, 6.522, 19.219], [1.834, 8.08, 22.913], [3.361, 9.236, 10.843], [1.836, 9.451, 21.439], [7.089, 6.786, 22.537], [3.582, 8.039, 20.955], [9.156, 9.652, 12.191], [0.088, 1.537, 22.536], [0.087, 10.564, 21.148], [0.111, 2.575, 18.87], [5.055, 3.984, 19.034], [9.958, 0.95, 17.91], [1.409, 7.665, 15.458], [0.084, 2.788, 20.952], [3.157, 3.536, 17.057], [9.053, 3.8, 19.19], [8.97, 5.151, 17.735], [7.188, 7.515, 18.958], [8.837, 10.89, 22.961], [3.581, 2.788, 20.952], [3.503, 2.674, 18.847], [0.089, 5.316, 21.148], [1.838, 10.889, 22.962], [1.814, 1.447, 18.981], [5.335, 2.831, 22.907], [1.897, 6.635, 18.966], [3.625, 7.783, 18.803], [1.84, 5.638, 22.963], [3.588, 1.537, 22.536], [8.835, 2.831, 22.907], [3.588, 5.315, 21.148], [5.335, 8.081, 22.91], [8.838, 4.202, 21.436], [0.108, 6.284, 17.254], [7.088, 1.538, 22.534], [3.587, 10.564, 21.148], [6.048, 5.178, 15.899], [6.659, 10.688, 16.971], [5.337, 9.452, 21.437], [1.274, 10.395, 17.785], [7.083, 2.791, 20.951], [4.178, 1.184, 17.706], [8.537, 8.777, 13.787], [8.839, 5.64, 22.961], [-0.016, 8.949, 17.426], [7.088, 5.317, 21.146], [3.692, 6.187, 17.276], [4.527, 7.748, 14.89], [4.371, 10.592, 15.013], [5.32, 5.259, 17.672], [9.785, 7.027, 13.531], [5.753, 1.426, 12.711], [5.136, 10.173, 17.673], [7.004, 6.944, 14.086], [7.515, 4.273, 13.864], [0.085, 6.534, 15.27], [5.983, 1.02, 14.469], [2.018, 10.659, 16.026]]}, "run_times": ["melt and quench of 2 cells with the learned potential PET-MAD, 64 runs (155 atoms): 1,878 to 4,129 s each on 4 vCPUs (AMD EPYC, Intel Xeon).", "r²SCAN relaxation, 128 runs (155 atoms): 105 to 705 s each on 16 vCPUs (AMD EPYC, Intel Xeon).", "HSE06 single point, 4 runs (155 atoms): 358 to 824 s each on 16 vCPUs (AMD EPYC, Intel Xeon)."]}